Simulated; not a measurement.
{"material": "amorphous SiO₂/largely crystalline HfO₂ with an oxide layer of 50% In and 50% Sr", "family": "dipole layers between amorphous silica and largely crystalline hafnia", "design": {"dopant": "Sr", "codopant": "In", "share": 50}, "added_cations_1e14_per_cm2": {"In": 3.63, "Sr": 3.63}, "method": "Learned potentials made this structure. NEP89 quenched the two films, and PET-MAD relaxed them, and then, with every mass set to 25 u, melted the middle of the stack at 5000 K, held it at 3200 K for 4.5 ps, cooled it to 1400 K in 9 ps and then to 100 K, and relaxed it. r²SCAN at 500 eV (PAW, Γ point, dipole correction) then relaxed it for up to 12 steps, towards 0.12 eV/Å. Atoms tagged 0 stayed where the potentials put them, and those tagged 2 moved as one body. The undoped stacks' and crystalline oxides' values were calculated beforehand in the DFT code, with the same PAW files. A threshold shift is the vacuum step of a blank, which is the same stack with a layer of HfO₂, less this stack's.", "check_against_measurements": "This method missed its check: for six elements, differences between mean shifts were 0.32 V off, where 0.25 was allowed and predicting no change gives 0.44. That supports a large change's direction, and not its size. The other quantities are unchecked. No measured shift was compared for In. Measured with Sr alone, in other stacks: the most negative of five caps of unknown dose (Kirsch et al., Applied Physics Letters, 2008), whose shifts were 0.25 to 0.6 V in size (Sivasubramani et al., VLSI Symposium 2007).", "limits": "There is no silicon channel, gate metal or fixed charge, and the layer was put at the interface by hand. The potentials have no explicit long-range electrostatics. PET-MAD's energies favour large dipoles more than r²SCAN's do, so it probably exaggerates differences between layers. The slab's free faces can set its gap. The melt's height is fixed by an assumed volume for each oxide, which the added thickness mostly repeats.", "note": "This is one small glass. Its step scatters from glass to glass by 0.6 to 1.2 V, depending on the layer, so only the mean of many is a prediction. A state's shares are as the DFT code divides it among the atoms, and another division would give other shares.", "zero_of_the_shifts": "The blank only adds HfO₂ to HfO₂, which should shift nothing, yet its vacuum step lies 0.26 ± 0.05 V from that of the stack with no layer, for an unknown cause. So the zero of these shifts is unsure by about that much, and those from the blank were mostly more negative than the measured ones.", "threshold_shift_of_all_cells_V": {"mean": -0.814, "standard_error": 0.07, "cells": 127, "mean_from_the_stack_with_no_layer": -0.549}, "r2SCAN": {"vacuum_step_hafnia_less_silica_eV": -0.377, "slab_gap_eV": 2.289, "highest_filled_state_shares": {"O": 0.93, "Si": 0.0, "Hf": 0.02, "In": 0.01, "Sr": 0.04}, "lowest_empty_state_shares": {"O": 0.47, "Si": 0.03, "Hf": 0.01, "In": 0.48, "Sr": 0.01}, "threshold_shift_V": -1.263, "largest_force_left_eV_per_angstrom": 0.081, "dopants": {"In": {"effective_coordination_number": 4.76, "oxygen_bond_angstrom": 2.114, "share_of_its_oxygens_on_Si": 0.38, "share_of_its_oxygens_on_Hf": 0.5}, "Sr": {"effective_coordination_number": 4.43, "oxygen_bond_angstrom": 2.514, "share_of_its_oxygens_on_Si": 0.57, "share_of_its_oxygens_on_Hf": 0.43}}, "Si_O_Si_bridges": 42, "oxygens_on_one_Si": 12, "O_O_bonds": 0}, "HSE06_on_that_structure": {"vacuum_step_hafnia_less_silica_eV": -0.463, "slab_gap_eV": 3.327}, "structure_from_the_learned_potentials": {"cell_angstrom": [10.5, 10.5, 29.0], "elements": "O O Si O Si O Si O O O O Si O Si O O Si O O O O O O Si O O O O Si O O O Si Si Si O O Si O O Si O Si O O Si Si O O Si O Si Si O Si Si O O O O O O O O O O O Si O O Si Si O O Hf Hf O O O Hf Hf O O O O Hf Hf O Hf O Hf Hf O O O O O O O Hf Hf O O O O O O O O O Hf Hf O O O Hf Hf O O Hf O Hf O O O O Hf O Hf Hf O Hf Hf O O O O O Hf O Hf O O O O O In Sr Sr In O O O Sr Sr O O In O O In O", "tags": "000011001110110101010000001100001000010110110011101011110100011001001010111221221112122122212111212211112111122112121222212221112221122212121221111111111111111111", "positions_angstrom": [[2.664, 7.051, 7.489], [5.564, 3.476, 7.96], [6.219, 0.589, 6.99], [2.446, 10.055, 8.9], [6.509, 5.091, 15.412], [7.078, 10.318, 10.468], [6.163, 3.412, 6.46], [1.375, 8.033, 5.456], [8.733, 8.764, 14.356], [6.812, 6.694, 10.156], [9.68, 7.947, 11.937], [8.824, 4.387, 7.278], [6.566, 3.719, 16.25], [5.388, 2.393, 11.298], [7.292, 1.156, 8.102], [0.835, 5.979, 11.597], [5.41, 6.345, 5.966], [4.144, 7.089, 9.833], [6.736, 7.254, 5.657], [0.06, 9.971, 10.086], [0.376, 8.959, 7.707], [8.032, 5.595, 7.958], [9.531, 3.603, 8.518], [0.558, 3.048, 8.54], [3.46, 4.846, 8.538], [6.916, 9.828, 6.256], [7.669, 5.296, 14.305], [6.822, 2.443, 10.477], [0.179, 8.973, 6.109], [4.008, 6.889, 5.272], [3.392, 2.081, 8.56], [5.607, 4.732, 5.642], [1.034, 2.977, 11.591], [7.649, 8.38, 6.448], [3.836, 6.4, 8.416], [9.908, 4.815, 6.137], [5.872, 1.86, 5.993], [9.846, 8.935, 13.227], [5.21, 6.528, 7.565], [1.236, 7.828, 9.938], [10.133, 0.541, 11.177], [7.77, 8.082, 8.058], [5.374, 7.113, 10.893], [9.383, 6.649, 9.813], [9.162, 8.438, 5.81], [3.307, 0.58, 7.938], [7.988, 6.807, 9.015], [9.538, 10.43, 12.556], [0.924, 1.371, 11.674], [0.934, 4.253, 6.032], [10.205, 3.61, 12.375], [4.21, 3.451, 8.824], [7.585, 1.182, 9.734], [5.609, 3.168, 12.689], [1.088, 9.212, 9.119], [6.004, 10.138, 11.714], [0.987, 2.714, 5.41], [4.462, 3.399, 10.424], [1.383, 4.032, 7.561], [1.86, 5.415, 5.398], [4.829, 0.07, 7.686], [1.128, 3.251, 10.003], [9.094, 1.45, 10.296], [2.594, 0.757, 6.483], [7.766, 3.491, 6.478], [5.216, 6.04, 12.073], [0.278, 0.039, 5.603], [2.464, 6.873, 5.869], [5.418, 8.611, 11.534], [0.528, 1.597, 7.792], [0.066, 7.136, 10.842], [1.073, 1.298, 6.262], [4.845, 1.655, 18.019], [7.017, 5.083, 18.506], [8.684, 5.089, 19.602], [2.496, 8.648, 23.307], [1.026, 8.651, 21.914], [10.133, 1.743, 18.046], [8.996, 8.659, 21.706], [2.498, 1.646, 23.307], [8.939, 8.75, 19.667], [10.204, 10.458, 20.021], [10.119, 6.88, 20.064], [1.35, 10.399, 23.728], [4.982, 5.259, 14.808], [2.497, 5.144, 23.305], [10.414, 3.397, 22.191], [9.982, 5.142, 18.079], [7.75, 5.149, 23.291], [3.795, 6.896, 23.677], [5.16, 6.898, 22.201], [3.549, 1.662, 19.554], [3.794, 10.397, 23.682], [4.883, 3.46, 19.943], [7.658, 10.26, 19.556], [6.87, 9.51, 16.399], [8.997, 1.648, 21.709], [7.475, 1.629, 17.817], [1.029, 5.146, 21.908], [5.158, 10.398, 22.204], [3.482, 5.132, 19.607], [2.104, 1.816, 18.044], [7.671, 3.226, 19.806], [2.107, 8.58, 17.907], [3.742, 8.652, 21.721], [2.373, 6.884, 19.772], [2.034, 5.115, 17.882], [10.142, 3.445, 20.068], [6.467, 10.294, 13.222], [6.272, 8.649, 21.908], [5.161, 3.397, 22.201], [0.882, 3.414, 18.481], [2.384, 10.41, 19.658], [6.274, 1.646, 21.915], [2.326, 3.465, 19.9], [10.415, 6.898, 22.19], [3.496, 8.702, 19.571], [9.047, 6.901, 23.659], [6.604, 10.396, 23.726], [7.749, 8.649, 23.293], [9.0, 5.15, 21.706], [5.958, 6.827, 18.272], [1.35, 3.398, 23.728], [9.045, 10.401, 23.67], [3.746, 1.645, 21.721], [4.848, 10.406, 20.064], [1.702, 8.592, 15.629], [2.312, 3.602, 12.346], [7.752, 1.647, 23.297], [10.412, 10.401, 22.194], [3.794, 3.394, 23.677], [8.733, 1.548, 19.496], [0.959, 0.057, 18.167], [6.274, 5.149, 21.907], [6.605, 3.402, 23.722], [1.352, 6.895, 23.722], [4.924, 6.785, 20.077], [9.045, 3.4, 23.662], [0.873, 6.89, 18.356], [3.746, 5.144, 21.721], [6.268, 3.189, 18.214], [1.028, 1.649, 21.912], [6.606, 6.9, 23.721], [7.729, 7.299, 19.075], [6.534, 6.52, 16.291], [4.884, 8.561, 18.122], [4.06, 4.563, 13.066], [7.715, 4.599, 12.058], [8.793, 7.382, 16.249], [6.084, 10.387, 18.106], [3.515, 7.818, 15.409], [0.753, 6.964, 16.24], [2.457, 5.019, 14.513], [7.899, 0.6, 15.089], [5.785, 8.252, 14.544], [0.839, 8.708, 13.812], [10.057, 8.659, 18.027], [3.338, 5.849, 16.164], [4.908, 0.847, 11.368], [1.055, 10.355, 16.2], [0.875, 5.047, 13.351], [4.534, 5.364, 17.835]]}, "structure_after_r2SCAN": {"cell_angstrom": [10.5, 10.5, 29.0], "elements": "O O Si O Si O Si O O O O Si O Si O O Si O O O O O O Si O O O O Si O O O Si Si Si O O Si O O Si O Si O O Si Si O O Si O Si Si O Si Si O O O O O O O O O O O Si O O Si Si O O Hf Hf O O O Hf Hf O O O O Hf Hf O Hf O Hf Hf O O O O O O O Hf Hf O O O O O O O O O Hf Hf O O O Hf Hf O O Hf O Hf O O O O Hf O Hf Hf O Hf Hf O O O O O Hf O Hf O O O O O In Sr Sr In O O O Sr Sr O O In O O In O", "tags": "000011001110110101010000001100001000010110110011101011110100011001001010111221221112122122212111212211112111122112121222212221112221122212121221111111111111111111", "positions_angstrom": [[2.664, 7.051, 7.489], [5.564, 3.476, 7.96], [6.219, 0.589, 6.99], [2.446, 10.055, 8.9], [6.846, 4.977, 15.243], [7.209, 10.33, 10.442], [6.163, 3.412, 6.46], [1.375, 8.033, 5.456], [8.694, 8.854, 14.2], [6.774, 6.671, 10.124], [9.645, 8.102, 11.821], [8.824, 4.387, 7.278], [7.058, 3.67, 16.169], [5.508, 2.41, 11.223], [7.292, 1.156, 8.102], [0.55, 5.929, 11.697], [5.41, 6.345, 5.966], [4.131, 7.114, 9.818], [6.736, 7.254, 5.657], [0.069, 9.965, 10.042], [0.376, 8.959, 7.707], [8.032, 5.595, 7.958], [9.531, 3.603, 8.518], [0.558, 3.048, 8.54], [3.46, 4.846, 8.538], [6.916, 9.828, 6.256], [7.914, 5.132, 14.052], [6.936, 2.473, 10.397], [0.179, 8.973, 6.109], [4.008, 6.889, 5.272], [3.392, 2.081, 8.56], [5.607, 4.732, 5.642], [1.195, 2.942, 11.573], [7.649, 8.38, 6.448], [3.836, 6.4, 8.416], [9.908, 4.815, 6.137], [5.872, 1.86, 5.993], [9.882, 8.995, 13.163], [5.21, 6.528, 7.565], [1.221, 7.785, 9.951], [10.26, 0.574, 11.134], [7.77, 8.082, 8.058], [5.365, 7.139, 10.882], [9.349, 6.628, 9.811], [9.162, 8.438, 5.81], [3.307, 0.58, 7.938], [7.959, 6.805, 9.014], [9.714, 10.539, 12.554], [1.135, 1.33, 11.517], [0.934, 4.253, 6.032], [10.41, 3.455, 12.482], [4.21, 3.451, 8.824], [7.69, 1.19, 9.705], [5.782, 3.138, 12.616], [1.104, 9.178, 9.12], [6.069, 10.174, 11.63], [0.987, 2.714, 5.41], [4.55, 3.42, 10.396], [1.383, 4.032, 7.561], [1.86, 5.415, 5.398], [4.829, 0.07, 7.686], [1.121, 3.305, 9.994], [9.2, 1.497, 10.274], [2.594, 0.757, 6.483], [7.766, 3.491, 6.478], [5.152, 6.15, 12.107], [0.278, 0.039, 5.603], [2.464, 6.873, 5.869], [5.481, 8.659, 11.447], [0.528, 1.597, 7.792], [0.003, 7.15, 10.849], [1.073, 1.298, 6.262], [5.23, 1.609, 17.907], [7.45, 5.123, 18.547], [9.148, 4.833, 19.49], [2.815, 8.501, 23.154], [1.345, 8.504, 21.761], [10.512, 1.584, 17.864], [9.316, 8.512, 21.554], [2.817, 1.499, 23.154], [9.266, 8.676, 19.51], [10.535, 10.339, 19.876], [10.294, 6.727, 19.844], [1.67, 10.252, 23.575], [5.268, 4.972, 14.77], [2.816, 4.997, 23.152], [10.733, 3.25, 22.039], [10.402, 4.909, 17.938], [8.07, 5.003, 23.138], [4.114, 6.75, 23.524], [5.479, 6.752, 22.048], [3.901, 1.52, 19.392], [4.113, 10.25, 23.529], [5.225, 3.342, 19.834], [7.988, 10.212, 19.481], [7.045, 9.588, 16.21], [9.316, 1.502, 21.556], [7.812, 1.566, 17.687], [1.348, 5.0, 21.756], [5.477, 10.251, 22.051], [3.831, 4.994, 19.466], [2.503, 1.676, 17.86], [8.002, 3.094, 19.682], [2.466, 8.299, 17.675], [4.062, 8.505, 21.568], [2.633, 6.71, 19.64], [2.421, 4.997, 17.698], [10.505, 3.227, 19.904], [6.498, 10.391, 13.133], [6.592, 8.503, 21.755], [5.48, 3.251, 22.048], [1.273, 3.245, 18.293], [2.726, 10.232, 19.435], [6.594, 1.5, 21.762], [2.666, 3.33, 19.732], [10.735, 6.752, 22.037], [3.802, 8.506, 19.391], [9.367, 6.755, 23.506], [6.924, 10.25, 23.573], [8.069, 8.503, 23.14], [9.32, 5.004, 21.553], [6.285, 6.731, 18.088], [1.669, 3.252, 23.575], [9.365, 10.254, 23.517], [4.066, 1.498, 21.568], [5.169, 10.255, 19.892], [1.959, 8.394, 15.474], [2.472, 3.645, 12.224], [8.071, 1.5, 23.144], [10.731, 10.254, 22.041], [4.114, 3.247, 23.524], [9.089, 1.432, 19.332], [1.306, -0.077, 17.978], [6.594, 5.003, 21.754], [6.924, 3.255, 23.569], [1.672, 6.749, 23.57], [5.234, 6.675, 19.9], [9.364, 3.253, 23.51], [1.158, 6.724, 18.172], [4.066, 4.998, 21.568], [6.617, 3.165, 18.124], [1.348, 1.503, 21.759], [6.926, 6.754, 23.568], [7.952, 7.684, 18.454], [6.846, 6.422, 16.089], [5.153, 8.417, 17.926], [4.241, 4.515, 13.022], [8.138, 4.45, 11.859], [8.987, 7.638, 16.159], [6.415, 10.266, 18.03], [3.755, 7.603, 15.174], [0.889, 6.828, 16.077], [2.658, 4.896, 14.473], [7.877, 0.846, 15.005], [6.027, 8.294, 14.424], [0.834, 8.6, 13.768], [10.472, 8.619, 17.91], [3.714, 5.679, 16.063], [4.994, 0.873, 11.207], [1.514, 10.208, 16.037], [1.014, 5.014, 13.408], [4.961, 5.106, 17.714]]}, "run_times": ["melt and quench of 2 cells with the learned potential PET-MAD, 64 runs (162 atoms): 3,182 to 5,678 s each on 4 vCPUs (AMD EPYC, Intel Xeon).", "r²SCAN relaxation, 128 runs (162 atoms): 132 to 921 s each on 16 vCPUs (AMD EPYC, Intel Xeon).", "HSE06 single point, 4 runs (162 atoms): 503 to 770 s each on 16 vCPUs (AMD EPYC)."]}